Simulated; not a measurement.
{"formula": "SiC", "crystal": "3C-SiC", "space_group": "F-43m", "property": "how much a point defect lowers the lattice thermal conductivity", "of": {"defect": "P on Si's site", "site": "4a (0, 0, 0)", "charge": 1, "unpaired_electrons": 0, "guest's_distance_from_that_site_in_r²SCAN_Å": 0.0, "masses_amu": {"P": 31.0, "Si": 28.1}, "1e20_per_cm3_as_percent_of_the_atoms": 0.1}, "series": ["Defects on Si's site in 3C-SiC, at a charge of +1, as scatterers of heat", "P on Si's site in 3C-SiC, at each charge, as a scatterer of heat", "P on Si's site in different crystals, at a charge of +1, as a scatterer of heat"], "method": {"programs": "VASP 6.6.1 for the forces, phono3py 4.13 for three-phonon scattering and the Boltzmann equation, FourPhonon 1.3 for four-phonon scattering, and our own scripts for the sum over the three lowest branches, isotope scattering (by Tamura's formula), relaxations, force constants and T-matrix", "steps": ["The defect's spin and starting structure were taken from a separate search of ours in VASP, among several structures. By that search's energies in r²SCAN, set against HSE06's band edges, this is its stable charge for Fermi levels from 0 to 2.19 eV above the valence-band top, in a gap of 2.23 eV.", "It was relaxed in r²SCAN in supercells of 64 and 216 sites, and from r²SCAN's structure in HSE06 and in PBEsol in 64, each at that method's own lattice constants, in a uniform background charge. Since one k-point can distort a defect in the small supercell, r²SCAN relaxed it there with 4 symmetric ones, and the force that one alone then leaves was taken out of the other two methods' relaxations. Its distances and stretching constants are given for the large supercell in r²SCAN, and for the small one in the other two.", "In each of those, force constants were calculated for the guest and its first neighbours, and for any far-moved or spin-bearing atoms and their neighbours, by moves of ±0.02 Å, with symmetry used for equivalent atoms. In r²SCAN's small supercell that was done for the nearest 17 atoms, out to about the second neighbours, and every method takes the outer ones' part from there. HSE06 and PBEsol take the change from the small supercell to the large one from r²SCAN. Further out, to about 8 Å, the change in the force constants comes from the defect's strain and the pure crystal's third-order constants.", "Each phonon's rate of scattering is the T-matrix's, which holds to all orders for one defect in an endless crystal (after Mingo and others, 2010). It's averaged over the defect's orientations, multiplied by the concentration, and added to the phonon's other rates. A rate that is given for a frequency is a weighted mean over the phonons within about 12% of it, each scaled to it as the fourth power (or within about 20% and as the square, for the pure crystal's). So near a sharp resonance it can be far from the rate at that very frequency. Mass and bonds interfere, so their separate parts don't add up to the whole. A resonance here is a frequency at which one scattering channel's phase shift rises through an odd multiple of π/2, where that channel scatters as strongly as it can. It may be sharp or very broad, and is counted only if the shift goes on by at least 0.1π before it falls back. The shifts are found with the crystal's spectrum smoothed over about 0.2% of its highest frequency, so a resonance that needs a sharper feature of that spectrum, such as a flat band's edge, isn't counted. In 200 tests on coarser grids of frequencies and wavevectors, 96% gave the same result within 3%. In the others the lowest resonance moved by up to 60%, or was found on only one grid.", "The pure crystal was relaxed in each method, at 0 K and with no thermal expansion. HSE06's was relaxed in r²SCAN with the hybrid's change in the forces and stress added, as found in a supercell of 64 atoms.", "Its harmonic force constants come from moving each atom by ±0.02 Å, in r²SCAN in a supercell of 216 atoms. HSE06's and PBEsol's are those, plus the method's own difference from r²SCAN in 64 atoms. Each supercell has one k-point, away from Γ, and a cutoff of 420 eV. The dipoles' long-range part has VASP's Born charges in PBEsol, and the electronic permittivity in r²SCAN from our DFT code. It's multiplied by 1.02 in HSE06 and 0.92 in PBEsol, as fitted to their distant force constants.", "Its third- and fourth-order constants were fitted to the forces in small, randomly shaken supercells, in r²SCAN and in PBEsol. HSE06 has no fit of its own. It takes r²SCAN's, with the third order multiplied by 1.02, the ratio of the two methods' cubic forces in one shaken supercell.", "The conductivity is the lattice's alone, with three-phonon, four-phonon and natural isotope scattering, and is a mean over directions unless one is named. Relaxation times were summed over a mesh of 29,791 wavevectors, except in the three lowest branches, which our own script summed over 6,000 distinct ones that crowd towards Γ. There the three- and four-phonon rates are interpolated, with the three-phonon ones near Γ calculated on meshes two and four times as fine. For longer waves than were calculated, both are taken to fall as the square of the frequency. What the full solution of the Boltzmann equation adds to the relaxation times' result was taken from a mesh of 9,261 wavevectors, and the tunnelling between branches was added."], "known_error": "This method missed our pass mark against measurements at 300 K. For 11 impurities that give few free carriers, r²SCAN's added thermal resistivity is typically off by a factor of 1.6, either way, where the mark was 1.5. The worst three are off by 2.5 to 3, and the conductivity itself typically by 22%. Of 21 pairs of their samples that differ clearly, 15 are in the right order. A twelfth impurity gave no result. It's much worse for dopants that give free carriers. For five in Si, 3C-SiC and GaN, the measured added resistivity is typically four times r²SCAN's, and can be far more, probably because the carriers' own scattering is left out. So these values aren't those of a crystal with that many free carriers. The change in the force constants is cut off beyond the nearest atoms, in every method alike. Against r²SCAN's own forces for a frozen sound wave, on ten dopants, that put the bonds' part of the scattering off by about 10% in the middle of the acoustic band, and by a typical factor of 1.5 (2.7 at worst) at the lowest frequencies tested, either way. Against published calculations of 12 defects, r²SCAN's added resistivity is within 40% for nine. For three shallow dopants it's about two to four times smaller than theirs, which we haven't explained."}, "results": {"r²SCAN": {"mean_conductivity_at_300_K_without_free_carriers_W_per_m_K": {"pure": 477, "1e17 per cm³": 477, "1e18 per cm³": 477, "1e19 per cm³": 475, "1e20 per cm³": 455, "1e21 per cm³": 354}, "defects_per_cm3_that_lower_it_by": {"a tenth": 2.5e+20, "half": "over 1e21"}, "with_1e20_defects_per_cm3": {"fall_at_300_K_percent": 4.6, "added_thermal_resistivity_at_300_K_m_K_per_kW": 0.1, "conductivity_at_300_K_with_part_of_the_scattering_W_per_m_K": {"the change of mass alone": 471, "the change of the bonds alone": 449}, "other_conductivities_W_per_m_K": {"at 200 K": {"pure": 921, "with_defects": 857}, "at 400 K": {"pure": 317, "with_defects": 306}, "at 600 K": {"pure": 190, "with_defects": 186}, "with boundaries that limit free paths to 20 nm, at 300 K": {"pure": 37.9, "with_defects": 37.4}, "with boundaries that limit free paths to 100 nm, at 300 K": {"pure": 115, "with_defects": 111}, "with boundaries that limit free paths to 1000 nm, at 300 K": {"pure": 282, "with_defects": 267}}, "below_which_half_of_the_heat_is_carried_by_relaxation_times_at_300_K": {"frequency_THz": {"pure": 5.7}, "free_path_nm": {"pure": 470}}, "mean_scattering_rates_of_phonons_at_300_K_per_ns": {"2 THz": {"by_the_defects": 0.0037, "by_their_mass_alone": 0.00071, "by_their_bonds_alone": 0.0034, "in_the_pure_crystal": 1.9}, "3 THz": {"by_the_defects": 0.017, "by_their_mass_alone": 0.0039, "by_their_bonds_alone": 0.018, "in_the_pure_crystal": 9.2}, "4 THz": {"by_the_defects": 0.055, "by_their_mass_alone": 0.014, "by_their_bonds_alone": 0.064, "in_the_pure_crystal": 8.1}, "6 THz": {"by_the_defects": 0.45, "by_their_mass_alone": 0.1, "by_their_bonds_alone": 0.58, "in_the_pure_crystal": 25}, "8 THz": {"by_the_defects": 2.7, "by_their_mass_alone": 0.64, "by_their_bonds_alone": 3.5, "in_the_pure_crystal": 28}, "12 THz": {"by_the_defects": 5.6, "by_their_mass_alone": 2.2, "by_their_bonds_alone": 10, "in_the_pure_crystal": 100}}}, "lowest_resonance": "none up to 13 THz, below which over 90% of the pure crystal's heat is carried", "the_guest's_neighbours": [{"to": "4 C", "distance_Å": 1.82, "stretching_constant_eV_per_Å2": 9.8}], "Si's_neighbours_in_the_pure_crystal": [{"to": "4 C", "distance_Å": 1.89, "stretching_constant_eV_per_Å2": 10.0}], "principal_stiffnesses_against_moving_that_atom_alone_eV_per_Å2": {"P": [30.5, 30.5, 30.5], "Si in the pure crystal": [26.3, 26.3, 26.3]}}, "HSE06": {"mean_conductivity_at_300_K_without_free_carriers_W_per_m_K": {"pure": 517, "1e17 per cm³": 517, "1e18 per cm³": 517, "1e19 per cm³": 514, "1e20 per cm³": 489, "1e21 per cm³": 371}, "defects_per_cm3_that_lower_it_by": {"a tenth": 2.1e+20, "half": "over 1e21"}, "with_1e20_defects_per_cm3": {"fall_at_300_K_percent": 5.4, "added_thermal_resistivity_at_300_K_m_K_per_kW": 0.11, "conductivity_at_300_K_with_part_of_the_scattering_W_per_m_K": {"the change of mass alone": 510, "the change of the bonds alone": 482}, "other_conductivities_W_per_m_K": {"at 200 K": {"pure": 986, "with_defects": 908}, "at 400 K": {"pure": 344, "with_defects": 331}, "at 600 K": {"pure": 207, "with_defects": 201}, "with boundaries that limit free paths to 20 nm, at 300 K": {"pure": 39.1, "with_defects": 38.5}, "with boundaries that limit free paths to 100 nm, at 300 K": {"pure": 121, "with_defects": 116}, "with boundaries that limit free paths to 1000 nm, at 300 K": {"pure": 305, "with_defects": 286}}, "below_which_half_of_the_heat_is_carried_by_relaxation_times_at_300_K": {"frequency_THz": {"pure": 5.8}, "free_path_nm": {"pure": 510}}, "mean_scattering_rates_of_phonons_at_300_K_per_ns": {"2 THz": {"by_the_defects": 0.0042, "by_their_mass_alone": 0.00071, "by_their_bonds_alone": 0.0039, "in_the_pure_crystal": 1.9}, "3 THz": {"by_the_defects": 0.019, "by_their_mass_alone": 0.0039, "by_their_bonds_alone": 0.02, "in_the_pure_crystal": 8.5}, "4 THz": {"by_the_defects": 0.062, "by_their_mass_alone": 0.014, "by_their_bonds_alone": 0.072, "in_the_pure_crystal": 7.4}, "6 THz": {"by_the_defects": 0.52, "by_their_mass_alone": 0.1, "by_their_bonds_alone": 0.66, "in_the_pure_crystal": 22}, "8 THz": {"by_the_defects": 3.1, "by_their_mass_alone": 0.64, "by_their_bonds_alone": 3.9, "in_the_pure_crystal": 28}, "12 THz": {"by_the_defects": 6.1, "by_their_mass_alone": 2.1, "by_their_bonds_alone": 11, "in_the_pure_crystal": 91}}}, "lowest_resonance": "none up to 13 THz, below which over 90% of the pure crystal's heat is carried", "the_guest's_neighbours": [{"to": "4 C", "distance_Å": 1.81, "stretching_constant_eV_per_Å2": 10.8}], "Si's_neighbours_in_the_pure_crystal": [{"to": "4 C", "distance_Å": 1.88, "stretching_constant_eV_per_Å2": 10.5}], "principal_stiffnesses_against_moving_that_atom_alone_eV_per_Å2": {"P": [32.0, 32.0, 32.0], "Si in the pure crystal": [27.0, 27.0, 27.0]}}, "PBEsol": {"mean_conductivity_at_300_K_without_free_carriers_W_per_m_K": {"pure": 463, "1e17 per cm³": 463, "1e18 per cm³": 462, "1e19 per cm³": 460, "1e20 per cm³": 439, "1e21 per cm³": 335}, "defects_per_cm3_that_lower_it_by": {"a tenth": 2.2e+20, "half": "over 1e21"}, "with_1e20_defects_per_cm3": {"fall_at_300_K_percent": 5.2, "added_thermal_resistivity_at_300_K_m_K_per_kW": 0.12, "conductivity_at_300_K_with_part_of_the_scattering_W_per_m_K": {"the change of mass alone": 457, "the change of the bonds alone": 432}, "other_conductivities_W_per_m_K": {"at 200 K": {"pure": 892, "with_defects": 823}, "at 400 K": {"pure": 306, "with_defects": 295}, "at 600 K": {"pure": 182, "with_defects": 178}, "with boundaries that limit free paths to 20 nm, at 300 K": {"pure": 37.5, "with_defects": 36.9}, "with boundaries that limit free paths to 100 nm, at 300 K": {"pure": 113, "with_defects": 109}, "with boundaries that limit free paths to 1000 nm, at 300 K": {"pure": 279, "with_defects": 262}}, "below_which_half_of_the_heat_is_carried_by_relaxation_times_at_300_K": {"frequency_THz": {"pure": 5.5}, "free_path_nm": {"pure": 510}}, "mean_scattering_rates_of_phonons_at_300_K_per_ns": {"2 THz": {"by_the_defects": 0.0043, "by_their_mass_alone": 0.00082, "by_their_bonds_alone": 0.004, "in_the_pure_crystal": 2.6}, "3 THz": {"by_the_defects": 0.02, "by_their_mass_alone": 0.0046, "by_their_bonds_alone": 0.021, "in_the_pure_crystal": 8.7}, "4 THz": {"by_the_defects": 0.069, "by_their_mass_alone": 0.017, "by_their_bonds_alone": 0.084, "in_the_pure_crystal": 7.2}, "6 THz": {"by_the_defects": 0.7, "by_their_mass_alone": 0.13, "by_their_bonds_alone": 0.88, "in_the_pure_crystal": 25}, "8 THz": {"by_the_defects": 4.0, "by_their_mass_alone": 0.82, "by_their_bonds_alone": 5.1, "in_the_pure_crystal": 32}, "12 THz": {"by_the_defects": 5.2, "by_their_mass_alone": 1.7, "by_their_bonds_alone": 9.6, "in_the_pure_crystal": 100}}}, "lowest_resonance": "none up to 13 THz, below which over 90% of the pure crystal's heat is carried", "the_guest's_neighbours": [{"to": "4 C", "distance_Å": 1.82, "stretching_constant_eV_per_Å2": 10.1}], "Si's_neighbours_in_the_pure_crystal": [{"to": "4 C", "distance_Å": 1.89, "stretching_constant_eV_per_Å2": 10.1}], "principal_stiffnesses_against_moving_that_atom_alone_eV_per_Å2": {"P": [29.5, 29.5, 29.5], "Si in the pure crystal": [25.2, 25.2, 25.2]}}}, "agreement": "At 300 K, 1e20 of these defects per cm³ lower the mean conductivity by 4.6% in r²SCAN, 5.4% in HSE06 and 5.2% in PBEsol. So the methods agree closely on the added resistivity, whose largest value is 1.17 times the smallest. Beside that of the Si that it replaces, the guest's mean stiffness is 16% higher in r²SCAN, 19% higher in HSE06 and 17% higher in PBEsol. In every method the change of the bonds alone scatters more than that of mass. None of them has a resonance in the range that was searched.", "structure": {"host": {"cell_in_Å": {"r²SCAN": {"a": 4.354}, "HSE06": {"a": 4.344}, "PBEsol": {"a": 4.358}}, "sites_in_r²SCAN": [["Si", "4a", 0.0, 0.0, 0.0], ["C", "4c", 0.25, 0.25, 0.25]], "starting_structure": "a measured one from the Crystallography Open Database"}, "the_guest's_place_in_r²SCAN_as_fractions_of_the_cell": [0.0, 0.0, 0.0], "nearby_atoms_in_r²SCAN_in_Å_from_the_guest_with_x_along_a_and_y_in_the_plane_of_a_and_b": [["P", 0.0, 0.0, 0.0], ["C", 1.05, 1.05, 1.05], ["C", -1.05, -1.05, 1.05], ["C", -1.05, 1.05, -1.05], ["C", 1.05, -1.05, -1.05], ["Si", 2.18, 2.18, -0.02], ["Si", -2.18, -2.18, -0.02], ["Si", -2.18, -0.02, -2.18], ["Si", 0.02, 2.18, -2.18], ["Si", 2.18, -0.02, 2.18], ["Si", 0.02, -2.18, 2.18], ["Si", 2.18, -2.18, 0.02], ["Si", -0.02, -2.18, -2.18], ["Si", 2.18, 0.02, -2.18], ["Si", -2.18, 2.18, 0.02], ["Si", -2.18, 0.02, 2.18], ["Si", -0.02, 2.18, 2.18]]}, "notes": {"on all the methods": ["These values are for this defect alone, spread at random, with no clusters or precipitates. The higher concentrations may be far more than the crystal can dissolve.", "A charged defect comes with free carriers or with other defects that balance its charge, and their own scattering is left out, as is any heat that carriers conduct. For a shallow dopant, the free carriers can scatter more than the dopant does.", "The charge's pull on the ions is included only within the supercell. In 16 tests in r²SCAN, carrying it on to 11 Å by Coulomb's law typically raised the added resistivity by about 10% (from −4 to +21%), so it's probably a little low here, unless other charges screen that pull. The rates at the lowest frequencies typically rose by half, and at most nearly threefold, while some others fell. In 56 more tests it moved the lowest resonance by over 10% in about a tenth, and at most by a factor of two.", "Spin–orbit coupling is left out.", "In r²SCAN, the added resistivity at 1e20 per cm³ changes by 2.9% without the finest mesh of wavevectors, by relaxation times, and by 7.2% if the second neighbours' own force constants come from the strain alone.", "The pure crystal's own force constants and scattering rates were calculated once beforehand, in 93 core-hours, which the runs below leave out.", "VASP prints its BRMIX warning once in a charged cell's first, rough run, since that starts from neutral atoms' density. That one is harmless."]}, "run_times": ["r²SCAN relaxation in VASP, 2 runs (64 to 216 atoms): 119 to 336 s each on 32 vCPUs (AMD EPYC).", "r²SCAN relaxation in VASP (64 atoms): 30 s on 16 vCPUs (AMD EPYC).", "r²SCAN force constants in VASP (64 atoms): 292 s on 16 vCPUs (AMD EPYC).", "the change in the force constants, and the supercell's stability, 4 runs: 2 s each on 4 vCPUs (AMD EPYC).", "r²SCAN force constants in VASP, 2 runs (216 atoms): 951 to 1,072 s each on 32 vCPUs (AMD EPYC, Intel Xeon).", "the T-matrix, and the Boltzmann equation in phono3py, 3 runs: 312 to 488 s each on 16 vCPUs (AMD EPYC, Intel Xeon).", "the scattering's phase shifts, for any resonances, 3 runs: 77 to 84 s each on 16 vCPUs (AMD EPYC).", "HSE06 relaxation in VASP (64 atoms): 103 s on 16 vCPUs (Intel Xeon).", "HSE06 force constants in VASP (64 atoms): 521 s on 16 vCPUs (AMD EPYC).", "PBEsol relaxation in VASP (64 atoms): 34 s on 16 vCPUs (Intel Xeon).", "PBEsol force constants in VASP (64 atoms): 117 s on 16 vCPUs (Intel Xeon)."]}